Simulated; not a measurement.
{"material": "amorphous SiO₂/largely crystalline HfO₂ with an oxide layer of 50% La and 50% Lu, at 10.9×10¹⁴ cations/cm²", "family": "thinner and thicker dipole layers between amorphous silica and largely crystalline hafnia", "design": {"dopant": "La", "codopant": "Lu", "share": 50, "cations": 12}, "added_cations_1e14_per_cm2": {"La": 5.44, "Lu": 5.44}, "method": "Learned potentials made this structure. NEP89 quenched the two films, and PET-MAD relaxed them, and then, with every mass set to 25 u, melted the middle of the stack at 5000 K, held it at 3200 K for 4.5 ps, cooled it to 1400 K in 9 ps and then to 100 K, and relaxed it. r²SCAN at 500 eV (PAW, Γ point, dipole correction) then relaxed it for up to 12 steps, towards 0.12 eV/Å. Atoms tagged 0 stayed where the potentials put them, and those tagged 2 moved as one body. The undoped stacks' and crystalline oxides' values were calculated beforehand in the DFT code, with the same PAW files. A threshold shift is the vacuum step of a blank, which is the same stack with a layer of HfO₂, less this stack's. The blank's layer has as many cations as this one. What HSE06 adds to the blank is taken from a blank with eight. No cell was tested for whether bonds still join the silica to the hafnia.", "check_against_measurements": "At this dose the method failed its check. With La, Al and Y, mean shifts from the blank were 0.37 V off, where predicting no shift gives 0.29, though the three came out in the measured order. From the stack with no layer, which wasn't the check's zero, they were 0.20 V off. The measured values were interpolated or scaled from other doses, and the other elements and quantities are unchecked at this one. Measured with La alone, in other stacks: −55 mV for each 10¹⁴/cm² (Suarez-Segovia et al., IEEE Electron Device Letters), and −0.35 V from a cap of unknown dose (Sato et al., VLSI Symposium 2008). No measured shift was compared for Lu.", "limits": "There is no silicon channel, gate metal or fixed charge, and the layer was put at the interface by hand. The potentials have no explicit long-range electrostatics. PET-MAD's energies favour large dipoles more than r²SCAN's do, so it probably exaggerates differences between layers. The slab's free faces can set its gap. The melt's height is fixed by an assumed volume for each oxide, which the added thickness mostly repeats.", "note": "This is one small glass. Its step scatters from glass to glass by 0.6 to 1.2 V, depending on the layer, so only the mean of many is a prediction. A state's shares are as the DFT code divides it among the atoms, and another division would give other shares.", "zero_of_the_shifts": "The blank only adds HfO₂ to HfO₂, which should shift nothing, yet its vacuum step lies 0.41 ± 0.05 V from that of the stack with no layer, for an unknown cause. So the zero of these shifts is unsure by about that much, and those from the blank were mostly more negative than the measured ones.", "threshold_shift_of_all_cells_V": {"mean": -0.626, "standard_error": 0.07, "cells": 127, "mean_from_the_stack_with_no_layer": -0.213}, "r2SCAN": {"vacuum_step_hafnia_less_silica_eV": -0.994, "slab_gap_eV": 4.171, "highest_filled_state_shares": {"Si": 0.0, "O": 0.92, "Hf": 0.04, "La": 0.01, "Lu": 0.03}, "lowest_empty_state_shares": {"Si": 0.0, "O": 0.41, "Hf": 0.34, "La": 0.25, "Lu": 0.0}, "threshold_shift_V": -0.62, "largest_force_left_eV_per_angstrom": 0.068, "dopants": {"La": {"effective_coordination_number": 5.64, "oxygen_bond_angstrom": 2.456, "share_of_its_oxygens_on_Si": 0.41, "share_of_its_oxygens_on_Hf": 0.47}, "Lu": {"effective_coordination_number": 5.29, "oxygen_bond_angstrom": 2.206, "share_of_its_oxygens_on_Si": 0.44, "share_of_its_oxygens_on_Hf": 0.41}}, "Si_O_Si_bridges": 41, "oxygens_on_one_Si": 14, "O_O_bonds": 0}, "structure_from_the_learned_potentials": {"cell_angstrom": [10.5, 10.5, 31.0], "elements": "Si O Si O O Si Si O Si O O O O Si O Si O O O O Si O Si O O Si Si Si O O O O Si O O Si O O O Si O O O Si O Si O O O O O O O Si Si O O O O O O O Si Si Si O Si O O Si O O Hf Hf Hf Hf Hf O O O Hf Hf O Hf Hf O O O O O O Hf O O O O O O Hf Hf O Hf O O O O O O Hf O O O Hf O Hf O Hf Hf O O O O O Hf O Hf O O O O O Hf Hf O Hf Hf O O O O O O O O La O O O La O O La O Lu Lu La O O O O O Lu La Lu O La Lu O O Lu O O O O", "tags": "111100101001000000000101111000010101001010100010101100110001111111110011222122222111221121121212111112121112121222121121221212121221122121112122111111111111111111111111111111", "positions_angstrom": [[7.175, 4.749, 9.337], [3.137, 0.572, 12.207], [0.681, 9.026, 14.693], [1.467, 9.595, 13.373], [0.617, 8.298, 5.987], [5.634, 7.336, 8.668], [4.188, 1.612, 11.573], [6.863, 6.361, 9.117], [8.454, 9.303, 10.837], [8.092, 10.269, 8.063], [0.619, 5.64, 6.123], [4.701, 7.711, 10.004], [3.835, 1.949, 5.497], [0.667, 4.243, 6.953], [4.625, 6.351, 7.842], [8.202, 0.136, 6.469], [4.425, 3.103, 7.738], [7.179, 9.641, 5.657], [0.771, 4.534, 8.551], [8.822, 2.155, 8.698], [4.677, 1.736, 8.577], [5.99, 4.148, 10.327], [8.435, 2.931, 7.331], [2.12, 8.892, 10.042], [7.691, 0.998, 13.794], [5.479, 4.118, 11.902], [3.054, 9.653, 12.978], [1.352, 7.004, 6.583], [7.817, 1.752, 6.346], [5.42, 7.312, 5.495], [9.778, 3.491, 6.631], [9.86, 8.879, 10.124], [3.579, 0.453, 6.14], [10.197, 4.171, 12.334], [2.006, 3.444, 6.52], [3.132, 7.76, 10.566], [9.753, 10.49, 5.989], [1.272, 7.04, 8.216], [2.48, 6.273, 10.312], [5.799, 8.831, 6.062], [3.428, 8.255, 12.14], [2.869, 7.014, 6.034], [3.963, 9.59, 14.296], [7.788, 0.97, 9.112], [6.238, 1.427, 8.901], [0.658, 9.84, 6.485], [8.531, 4.477, 10.157], [2.009, 0.063, 5.93], [10.456, 6.1, 10.504], [0.725, 9.852, 8.094], [8.214, 0.465, 10.59], [7.15, 8.59, 10.288], [3.978, 0.544, 7.718], [3.627, 3.347, 6.343], [10.107, 6.717, 15.747], [0.647, 0.529, 10.646], [5.976, 8.555, 7.655], [4.214, 4.76, 5.744], [7.401, 4.099, 7.854], [9.865, 5.214, 15.152], [0.489, 7.435, 14.513], [3.936, 1.681, 9.999], [9.404, 5.178, 11.348], [1.116, 5.936, 9.402], [6.343, 1.761, 13.434], [8.29, 6.033, 12.182], [0.718, 9.725, 9.72], [5.261, 1.76, 14.672], [4.566, 9.791, 5.579], [4.319, 6.324, 6.239], [0.59, 2.128, 14.198], [5.296, 5.601, 12.453], [6.931, 4.444, 23.973], [9.519, 2.691, 25.071], [4.268, 9.694, 25.064], [0.504, 6.638, 20.872], [9.521, 9.691, 25.069], [8.372, 0.945, 25.497], [5.522, 6.192, 23.488], [2.8, 6.193, 23.684], [1.685, 4.444, 23.975], [0.21, 2.366, 21.419], [1.417, 4.178, 21.784], [3.614, 1.13, 18.593], [9.518, 6.19, 25.071], [5.562, 4.447, 25.448], [1.752, 8.082, 21.887], [6.563, 7.537, 13.863], [0.312, 7.946, 25.437], [9.601, 8.441, 21.392], [3.446, 6.92, 17.248], [1.685, 7.944, 23.968], [0.728, 8.148, 19.541], [8.37, 4.444, 25.499], [9.247, 5.924, 20.629], [0.311, 4.44, 25.445], [3.913, 2.097, 20.526], [6.902, 10.461, 16.572], [7.859, 4.775, 19.94], [9.91, 3.181, 18.431], [1.165, 2.542, 19.608], [6.934, 7.939, 23.969], [3.899, 9.747, 17.56], [2.798, 2.696, 23.687], [4.385, 7.825, 20.448], [3.38, 3.606, 18.208], [1.658, 5.534, 19.506], [0.273, 2.686, 23.489], [2.723, 3.923, 20.187], [8.052, 6.19, 23.677], [7.613, 9.756, 19.343], [5.519, 2.702, 23.488], [6.935, 0.944, 23.97], [2.798, 9.695, 23.676], [8.063, 9.634, 21.267], [5.561, 0.946, 25.436], [4.869, 10.496, 15.974], [0.731, 9.663, 21.024], [8.372, 7.937, 25.497], [5.249, 0.137, 19.452], [8.047, 2.696, 23.683], [3.121, 7.948, 25.494], [1.659, 0.865, 21.888], [4.268, 2.696, 25.074], [9.655, 0.556, 21.117], [1.682, 0.944, 23.97], [6.655, 0.904, 21.836], [3.121, 0.942, 25.495], [5.311, 1.698, 17.416], [0.27, 9.695, 23.484], [5.562, 7.944, 25.44], [5.44, 6.383, 21.314], [5.719, 2.708, 21.273], [3.121, 4.447, 25.505], [4.27, 6.194, 25.073], [7.045, 0.983, 18.355], [5.521, 9.69, 23.481], [0.567, 6.763, 17.026], [6.431, 6.203, 19.603], [9.267, 3.268, 20.421], [0.277, 6.189, 23.49], [3.006, 1.391, 16.519], [0.312, 0.939, 25.443], [8.044, 9.691, 23.687], [0.672, 1.19, 16.222], [2.284, 10.259, 19.522], [0.672, 3.467, 16.92], [1.436, 9.355, 16.086], [9.932, 0.96, 12.54], [9.01, 1.559, 17.818], [6.757, 8.075, 21.839], [7.524, 5.412, 14.5], [6.585, 3.356, 12.928], [2.085, 8.446, 17.931], [4.333, 3.281, 16.135], [4.178, 9.907, 21.421], [4.348, 4.659, 21.096], [5.644, 1.099, 12.088], [5.595, 4.998, 15.615], [4.127, 3.188, 12.052], [8.59, 4.57, 18.104], [2.051, 5.202, 17.321], [4.326, 6.875, 14.982], [0.883, 4.153, 14.159], [2.723, 4.65, 15.268], [5.722, 8.219, 18.353], [6.584, 7.264, 11.804], [5.59, 8.489, 16.045], [6.752, 2.768, 19.584], [7.754, 9.185, 14.742], [9.86, 9.968, 14.743], [6.795, 4.456, 21.787], [8.529, 9.177, 12.452], [8.643, 7.414, 15.737]]}, "structure_after_r2SCAN": {"cell_angstrom": [10.5, 10.5, 31.0], "elements": "Si O Si O O Si Si O Si O O O O Si O Si O O O O Si O Si O O Si Si Si O O O O Si O O Si O O O Si O O O Si O Si O O O O O O O Si Si O O O O O O O Si Si Si O Si O O Si O O Hf Hf Hf Hf Hf O O O Hf Hf O Hf Hf O O O O O O Hf O O O O O O Hf Hf O Hf O O O O O O Hf O O O Hf O Hf O Hf Hf O O O O O Hf O Hf O O O O O Hf Hf O Hf Hf O O O O O O O O La O O O La O O La O Lu Lu La O O O O O Lu La Lu O La Lu O O Lu O O O O", "tags": "111100101001000000000101111000010101001010100010101100110001111111110011222122222111221121121212111112121112121222121121221212121221122121112122111111111111111111111111111111", "positions_angstrom": [[7.169, 4.749, 9.32], [3.142, 0.659, 12.129], [0.687, 9.183, 14.587], [1.445, 9.678, 13.228], [0.617, 8.298, 5.987], [5.634, 7.336, 8.668], [4.182, 1.705, 11.513], [6.863, 6.361, 9.117], [8.507, 9.348, 10.838], [8.092, 10.269, 8.063], [0.619, 5.64, 6.123], [4.718, 7.761, 9.984], [3.835, 1.949, 5.497], [0.667, 4.243, 6.953], [4.625, 6.351, 7.842], [8.202, 0.136, 6.469], [4.425, 3.103, 7.738], [7.179, 9.641, 5.657], [0.771, 4.534, 8.551], [8.822, 2.155, 8.698], [4.677, 1.736, 8.577], [5.946, 4.152, 10.234], [8.435, 2.931, 7.331], [2.163, 8.939, 10.01], [7.754, 1.162, 13.617], [5.433, 4.218, 11.798], [3.032, 9.744, 12.884], [1.352, 7.004, 6.583], [7.817, 1.752, 6.346], [5.42, 7.312, 5.495], [9.778, 3.491, 6.631], [9.932, 8.917, 10.173], [3.579, 0.453, 6.14], [10.105, 4.052, 12.333], [2.006, 3.444, 6.52], [3.152, 7.796, 10.543], [9.753, 10.49, 5.989], [1.272, 7.04, 8.216], [2.518, 6.304, 10.281], [5.799, 8.831, 6.062], [3.433, 8.309, 12.112], [2.869, 7.014, 6.034], [3.945, 9.727, 14.19], [7.788, 0.97, 9.112], [6.238, 1.427, 8.901], [0.658, 9.84, 6.485], [8.526, 4.456, 10.126], [2.009, 0.063, 5.93], [10.518, 6.028, 10.546], [0.725, 9.852, 8.094], [8.252, 0.499, 10.584], [7.231, 8.641, 10.213], [3.978, 0.544, 7.718], [3.627, 3.347, 6.343], [10.095, 6.882, 15.676], [0.695, 0.624, 10.56], [5.976, 8.555, 7.655], [4.214, 4.76, 5.744], [7.401, 4.099, 7.854], [9.864, 5.407, 15.018], [0.425, 7.612, 14.422], [3.884, 1.754, 9.953], [9.408, 5.118, 11.331], [1.142, 5.93, 9.401], [6.403, 1.898, 13.24], [8.318, 6.04, 12.104], [0.758, 9.773, 9.715], [5.307, 1.916, 14.452], [4.566, 9.791, 5.579], [4.319, 6.324, 6.239], [0.764, 2.166, 14.101], [5.23, 5.716, 12.278], [7.138, 4.897, 23.628], [9.725, 3.144, 24.726], [4.475, 10.146, 24.719], [0.722, 7.044, 20.563], [9.727, 10.143, 24.724], [8.578, 1.397, 25.152], [5.729, 6.644, 23.143], [3.007, 6.646, 23.339], [1.891, 4.897, 23.63], [0.39, 2.79, 21.079], [1.603, 4.615, 21.441], [3.785, 1.488, 18.345], [9.724, 6.642, 24.726], [5.769, 4.899, 25.103], [1.987, 8.533, 21.553], [6.64, 7.545, 13.734], [0.518, 8.398, 25.092], [9.782, 8.847, 21.122], [3.55, 7.172, 16.856], [1.891, 8.397, 23.623], [0.866, 8.559, 19.25], [8.577, 4.897, 25.154], [9.508, 6.287, 20.204], [0.518, 4.892, 25.1], [4.099, 2.497, 20.229], [7.001, 10.688, 16.432], [8.062, 5.157, 19.585], [10.066, 3.542, 18.071], [1.327, 2.978, 19.262], [7.14, 8.391, 23.624], [4.131, 9.994, 17.391], [3.004, 3.148, 23.343], [4.563, 8.153, 20.052], [3.518, 3.916, 17.911], [1.991, 6.015, 19.223], [0.48, 3.139, 23.144], [2.936, 4.323, 19.889], [8.259, 6.642, 23.332], [7.845, 10.139, 19.05], [5.726, 3.154, 23.143], [7.142, 1.396, 23.625], [3.004, 10.147, 23.331], [8.264, 10.071, 20.97], [5.767, 1.398, 25.091], [4.963, 10.713, 15.746], [0.904, 10.083, 20.72], [8.578, 8.389, 25.152], [5.471, 0.529, 19.202], [8.254, 3.148, 23.338], [3.328, 8.4, 25.15], [1.827, 1.315, 21.55], [4.475, 3.148, 24.729], [9.838, 0.978, 20.789], [1.889, 1.396, 23.625], [6.902, 1.354, 21.506], [3.328, 1.395, 25.15], [5.452, 2.025, 17.137], [0.477, 10.148, 23.139], [5.769, 8.397, 25.096], [5.658, 6.78, 20.961], [5.903, 3.138, 20.948], [3.327, 4.9, 25.16], [4.476, 6.647, 24.728], [7.178, 1.361, 18.09], [5.727, 10.142, 23.136], [0.596, 6.901, 16.918], [6.669, 6.606, 19.265], [9.432, 3.64, 20.056], [0.484, 6.642, 23.146], [3.102, 1.593, 16.335], [0.518, 1.391, 25.098], [8.251, 10.144, 23.342], [0.761, 1.28, 16.141], [2.453, 10.638, 19.235], [0.809, 3.722, 16.502], [1.541, 9.501, 15.93], [10.017, 1.194, 12.438], [9.158, 1.908, 17.537], [6.902, 8.52, 21.487], [7.604, 5.478, 14.406], [6.599, 3.5, 12.775], [2.363, 8.7, 17.752], [4.396, 3.5, 15.844], [4.39, 10.204, 21.086], [4.576, 5.04, 20.777], [5.674, 1.209, 11.93], [5.644, 5.167, 15.42], [4.102, 3.273, 12.001], [8.718, 4.887, 17.725], [2.223, 5.513, 17.049], [4.414, 7.069, 14.681], [0.926, 4.217, 14.221], [2.826, 4.906, 14.994], [6.125, 8.62, 18.026], [6.647, 7.291, 11.688], [5.771, 8.784, 15.719], [6.906, 3.19, 19.254], [7.789, 9.275, 14.593], [9.894, 10.15, 14.692], [7.02, 4.889, 21.443], [8.52, 9.197, 12.441], [8.636, 7.588, 15.729]]}, "run_times": ["melt and quench of 2 cells with the learned potential PET-MAD, 64 runs (174 atoms): 2,757 to 5,370 s each on 4 vCPUs (AMD EPYC, Intel Xeon).", "r²SCAN relaxation, 128 runs (174 atoms): 119 to 1,285 s each on 16 vCPUs (AMD EPYC, Intel Xeon).", "HSE06 single point, 3 runs (174 atoms): 583 to 1,109 s each on 16 vCPUs (AMD EPYC, Intel Xeon)."]}